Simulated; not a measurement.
{"material": "amorphous SiO₂/largely crystalline HfO₂ with an oxide layer of 75% Ti and 25% Te", "family": "dipole layers between amorphous silica and largely crystalline hafnia", "design": {"dopant": "Ti", "codopant": "Te", "share": 25}, "added_cations_1e14_per_cm2": {"Te": 1.81, "Ti": 5.44}, "method": "Learned potentials made this structure. NEP89 quenched the two films, and PET-MAD relaxed them, and then, with every mass set to 25 u, melted the middle of the stack at 5000 K, held it at 3200 K for 4.5 ps, cooled it to 1400 K in 9 ps and then to 100 K, and relaxed it. r²SCAN at 500 eV (PAW, Γ point, dipole correction) then relaxed it for up to 12 steps, towards 0.12 eV/Å. Atoms tagged 0 stayed where the potentials put them, and those tagged 2 moved as one body. The undoped stacks' and crystalline oxides' values were calculated beforehand in the DFT code, with the same PAW files. A threshold shift is the vacuum step of a blank, which is the same stack with a layer of HfO₂, less this stack's.", "check_against_measurements": "This method missed its check: for six elements, differences between mean shifts were 0.32 V off, where 0.25 was allowed and predicting no change gives 0.44. That supports a large change's direction, and not its size. The other quantities are unchecked. No measured shift was compared for Te. Measured with Ti alone, in other stacks: about +0.25 V for 1 nm of its oxide (Maeng et al., Applied Physics Letters 96, 082905, 2010).", "limits": "There is no silicon channel, gate metal or fixed charge, and the layer was put at the interface by hand. The potentials have no explicit long-range electrostatics. PET-MAD's energies favour large dipoles more than r²SCAN's do, so it probably exaggerates differences between layers. The slab's free faces can set its gap. The melt's height is fixed by an assumed volume for each oxide, which the added thickness mostly repeats.", "note": "This is one small glass. Its step scatters from glass to glass by 0.6 to 1.2 V, depending on the layer, so only the mean of many is a prediction. A state's shares are as the DFT code divides it among the atoms, and another division would give other shares.", "zero_of_the_shifts": "The blank only adds HfO₂ to HfO₂, which should shift nothing, yet its vacuum step lies 0.26 ± 0.05 V from that of the stack with no layer, for an unknown cause. So the zero of these shifts is unsure by about that much, and those from the blank were mostly more negative than the measured ones.", "threshold_shift_of_all_cells_V": {"mean": -0.373, "standard_error": 0.063, "cells": 126, "mean_from_the_stack_with_no_layer": -0.104}, "r2SCAN": {"vacuum_step_hafnia_less_silica_eV": -0.9, "slab_gap_eV": 2.887, "highest_filled_state_shares": {"O": 0.95, "Si": 0.0, "Hf": 0.05, "Ti": 0.0, "Te": 0.0}, "lowest_empty_state_shares": {"O": 0.2, "Si": 0.0, "Hf": 0.06, "Ti": 0.73, "Te": 0.01}, "threshold_shift_V": -0.469, "largest_force_left_eV_per_angstrom": 0.115, "dopants": {"Te": {"effective_coordination_number": 3.02, "oxygen_bond_angstrom": 1.886, "share_of_its_oxygens_on_Si": 0.17, "share_of_its_oxygens_on_Hf": 0.67}, "Ti": {"effective_coordination_number": 4.73, "oxygen_bond_angstrom": 1.904, "share_of_its_oxygens_on_Si": 0.21, "share_of_its_oxygens_on_Hf": 0.83}}, "Si_O_Si_bridges": 42, "oxygens_on_one_Si": 12, "O_O_bonds": 0}, "structure_from_the_learned_potentials": {"cell_angstrom": [10.5, 10.5, 29.0], "elements": "O O Si O O O O Si Si O O Si O O O Si O O Si Si Si O O Si O O O Si O O Si Si O O O O O Si Si O O O Si Si O O Si O O Si O O O O O O O O O Si O Si Si O O O O Si Si O O Si Hf O O O Hf Hf O O O Hf O Hf O Hf Hf O O Hf Hf O O O O Hf O O O O Hf Hf O Hf Hf O O O O O O O O O Hf Hf Hf Hf O O O O O Hf O O Hf O O O O Hf O O O Hf Hf O O O Hf O O O Ti O O O Ti O Ti O O O Te O O O Te Ti O O O O Ti Ti O O", "tags": "100010111010110001101101111100110011101101010001000101011110010100001000112212121111212222222122211212122112112211121222122111111112122211221221111111111111111111111111", "positions_angstrom": [[0.08, 3.112, 9.718], [0.514, 7.755, 7.931], [7.578, 5.099, 5.97], [5.448, 2.96, 7.324], [8.512, 1.902, 10.614], [6.96, 9.418, 5.753], [9.676, 1.563, 12.893], [10.387, 4.441, 10.681], [3.416, 0.072, 9.399], [1.35, 4.02, 5.385], [0.161, 9.398, 12.679], [0.034, 3.964, 6.37], [0.363, 0.698, 10.793], [3.216, 6.793, 15.063], [3.249, 5.728, 5.616], [6.077, 6.374, 8.224], [7.47, 6.648, 5.396], [10.018, 5.788, 9.792], [9.912, 1.62, 9.868], [3.808, 7.034, 6.38], [5.788, 2.482, 11.857], [9.291, 4.038, 11.829], [5.039, 7.69, 5.551], [8.663, 2.543, 12.097], [7.527, 8.839, 16.126], [7.098, 9.909, 10.782], [5.61, 4.096, 11.692], [4.946, 5.039, 10.569], [6.71, 7.757, 7.657], [0.316, 5.029, 7.561], [6.181, 0.237, 9.676], [1.266, 8.222, 12.938], [4.504, 6.445, 7.754], [2.979, 3.756, 7.457], [1.313, 4.813, 11.383], [2.998, 0.204, 10.966], [8.174, 6.176, 15.565], [4.164, 3.02, 8.281], [7.044, 7.292, 15.676], [7.151, 10.4, 13.763], [4.05, 3.232, 5.133], [2.029, 6.204, 9.278], [5.555, 2.891, 5.718], [0.343, 0.52, 12.423], [9.461, 0.794, 8.564], [3.743, 1.508, 8.689], [9.966, 0.881, 7.034], [4.846, 9.818, 9.52], [0.534, 10.145, 6.722], [2.902, 4.169, 5.866], [2.411, 9.718, 8.461], [6.008, 6.041, 9.819], [6.595, 4.036, 5.206], [4.915, 9.282, 12.717], [0.008, 2.388, 6.758], [5.893, 1.682, 10.418], [0.832, 7.081, 14.026], [3.762, 5.919, 11.246], [1.602, 7.45, 11.552], [0.559, 6.25, 8.572], [9.084, 4.483, 5.804], [1.747, 6.121, 14.981], [1.488, 8.949, 7.375], [4.346, 3.973, 9.541], [8.576, 0.774, 6.224], [6.12, 1.372, 5.542], [6.996, 5.216, 7.505], [7.029, 0.372, 6.479], [2.193, 6.099, 10.892], [2.605, 8.134, 6.49], [6.599, 0.377, 8.103], [6.583, 7.89, 6.032], [7.902, 0.344, 15.602], [6.036, 6.931, 16.909], [6.472, 5.562, 23.859], [1.553, 0.314, 22.053], [4.051, 3.853, 19.657], [2.664, 9.061, 22.335], [1.78, 4.522, 14.631], [9.33, 3.812, 21.854], [1.101, 5.851, 16.476], [0.377, 0.23, 16.531], [2.99, 8.808, 20.164], [9.245, 3.918, 19.483], [4.029, 2.064, 23.823], [1.535, 5.804, 18.484], [0.077, 0.31, 23.44], [4.083, 0.314, 21.859], [9.278, 2.063, 23.814], [2.667, 2.064, 22.344], [7.914, 5.561, 22.331], [9.277, 5.566, 23.81], [6.473, 9.057, 23.86], [8.125, 2.139, 19.896], [1.221, 2.062, 23.867], [5.328, 0.308, 23.444], [4.08, 3.811, 21.86], [6.272, 4.294, 15.384], [7.12, 0.033, 19.089], [6.799, 3.809, 22.052], [6.549, 5.926, 18.708], [5.327, 7.309, 23.437], [1.11, 2.102, 16.649], [5.328, 3.81, 23.445], [7.916, 2.061, 22.337], [8.086, 5.604, 20.186], [2.783, 5.58, 20.2], [1.55, 3.812, 22.054], [3.009, 0.579, 17.896], [5.4, 2.41, 19.073], [9.327, 7.31, 21.848], [6.8, 0.31, 22.05], [6.032, 7.673, 14.432], [4.873, 4.718, 17.825], [4.152, 8.517, 14.79], [0.075, 3.812, 23.443], [6.39, 9.009, 17.908], [2.664, 5.563, 22.337], [1.219, 5.564, 23.861], [9.331, 0.315, 21.852], [0.067, 5.444, 19.795], [4.078, 7.309, 21.853], [6.472, 2.058, 23.863], [2.284, 9.035, 18.217], [0.633, 7.718, 18.716], [8.892, 9.104, 20.264], [9.33, 0.395, 19.559], [9.078, 0.22, 17.501], [9.697, 3.606, 15.01], [2.342, 3.806, 18.284], [2.82, 2.199, 20.178], [0.075, 7.311, 23.435], [5.549, 7.887, 19.335], [1.546, 7.312, 22.043], [4.03, 9.059, 23.81], [7.914, 9.06, 22.329], [8.184, 4.185, 16.176], [3.1, 7.111, 18.227], [6.798, 7.311, 22.042], [1.222, 9.058, 23.86], [9.432, 7.274, 19.735], [9.279, 9.062, 23.805], [4.028, 5.564, 23.815], [9.934, 4.199, 17.498], [1.758, 1.974, 18.739], [9.719, 0.137, 14.993], [7.186, 2.484, 12.727], [2.626, 8.95, 13.435], [6.854, 1.78, 18.364], [4.316, 2.458, 16.259], [0.642, 3.809, 15.987], [6.069, 0.445, 16.963], [4.583, 1.78, 12.674], [4.419, 9.097, 16.848], [4.526, 4.312, 15.988], [0.785, 0.023, 18.734], [1.726, 0.99, 13.136], [7.937, 7.491, 18.432], [6.773, 9.038, 12.519], [3.978, 7.211, 19.946], [5.254, 5.492, 20.129], [7.688, 2.196, 16.505], [3.925, 0.112, 14.811], [0.098, 2.298, 19.497], [4.246, 0.628, 16.514], [3.398, 0.356, 12.744], [1.578, 9.204, 16.354], [7.524, 4.166, 18.186]]}, "structure_after_r2SCAN": {"cell_angstrom": [10.5, 10.5, 29.0], "elements": "O O Si O O O O Si Si O O Si O O O Si O O Si Si Si O O Si O O O Si O O Si Si O O O O O Si Si O O O Si Si O O Si O O Si O O O O O O O O O Si O Si Si O O O O Si Si O O Si Hf O O O Hf Hf O O O Hf O Hf O Hf Hf O O Hf Hf O O O O Hf O O O O Hf Hf O Hf Hf O O O O O O O O O Hf Hf Hf Hf O O O O O Hf O O Hf O O O O Hf O O O Hf Hf O O O Hf O O O Ti O O O Ti O Ti O O O Te O O O Te Ti O O O O Ti Ti O O", "tags": "100010111010110001101101111100110011101101010001000101011110010100001000112212121111212222222122211212122112112211121222122111111112122211221221111111111111111111111111", "positions_angstrom": [[0.067, 3.144, 9.699], [0.514, 7.755, 7.931], [7.578, 5.099, 5.97], [5.448, 2.96, 7.324], [8.509, 1.93, 10.596], [6.96, 9.418, 5.753], [9.7, 1.61, 12.855], [10.387, 4.466, 10.671], [3.423, 0.07, 9.392], [1.35, 4.02, 5.385], [0.224, 9.427, 12.602], [0.034, 3.964, 6.37], [0.381, 0.746, 10.775], [3.348, 6.849, 14.934], [3.249, 5.728, 5.616], [6.077, 6.374, 8.224], [7.47, 6.648, 5.396], [10.016, 5.813, 9.786], [9.911, 1.647, 9.855], [3.808, 7.034, 6.38], [5.814, 2.49, 11.85], [9.282, 4.075, 11.807], [5.039, 7.69, 5.551], [8.671, 2.577, 12.073], [7.68, 8.885, 15.971], [7.152, 9.898, 10.704], [5.675, 4.106, 11.661], [4.964, 5.031, 10.559], [6.71, 7.757, 7.657], [0.316, 5.029, 7.561], [6.186, 0.23, 9.666], [1.348, 8.274, 12.852], [4.504, 6.445, 7.754], [2.979, 3.756, 7.457], [1.313, 4.84, 11.368], [3.01, 0.212, 10.953], [8.346, 6.237, 15.417], [4.164, 3.02, 8.281], [7.196, 7.335, 15.537], [7.333, 10.37, 13.608], [4.05, 3.232, 5.133], [2.039, 6.182, 9.247], [5.555, 2.891, 5.718], [0.373, 0.56, 12.404], [9.461, 0.794, 8.564], [3.743, 1.508, 8.689], [9.966, 0.881, 7.034], [4.85, 9.813, 9.508], [0.534, 10.145, 6.722], [2.902, 4.169, 5.866], [2.411, 9.718, 8.461], [6.016, 6.04, 9.811], [6.595, 4.036, 5.206], [5.017, 9.339, 12.661], [0.008, 2.388, 6.758], [5.904, 1.662, 10.429], [0.938, 7.123, 13.936], [3.778, 5.904, 11.236], [1.666, 7.492, 11.47], [0.559, 6.25, 8.572], [9.084, 4.483, 5.804], [1.882, 6.175, 14.864], [1.488, 8.949, 7.375], [4.341, 3.964, 9.547], [8.576, 0.774, 6.224], [6.12, 1.372, 5.542], [6.996, 5.216, 7.505], [7.029, 0.372, 6.479], [2.217, 6.102, 10.86], [2.605, 8.134, 6.49], [6.599, 0.377, 8.103], [6.583, 7.89, 6.032], [8.086, 0.384, 15.445], [6.215, 6.975, 16.784], [6.649, 5.634, 23.702], [1.73, 0.386, 21.896], [4.218, 3.919, 19.501], [2.841, 9.133, 22.178], [1.946, 4.58, 14.512], [9.507, 3.885, 21.697], [1.24, 5.912, 16.352], [0.556, 0.263, 16.38], [3.167, 8.871, 20.023], [9.419, 3.981, 19.332], [4.207, 2.136, 23.666], [1.715, 5.873, 18.344], [0.255, 0.383, 23.283], [4.26, 0.387, 21.702], [9.456, 2.136, 23.657], [2.844, 2.136, 22.186], [8.091, 5.634, 22.174], [9.454, 5.639, 23.653], [6.651, 9.129, 23.702], [8.294, 2.215, 19.732], [1.398, 2.134, 23.71], [5.506, 0.38, 23.287], [4.258, 3.883, 21.702], [6.436, 4.371, 15.25], [7.317, 0.11, 18.947], [6.977, 3.882, 21.895], [6.725, 5.993, 18.571], [5.504, 7.381, 23.28], [1.286, 2.135, 16.506], [5.505, 3.882, 23.288], [8.093, 2.133, 22.179], [8.255, 5.675, 20.029], [2.956, 5.645, 20.044], [1.728, 3.884, 21.896], [3.209, 0.646, 17.788], [5.575, 2.479, 18.918], [9.505, 7.383, 21.69], [6.977, 0.382, 21.892], [6.142, 7.692, 14.322], [5.046, 4.773, 17.674], [4.27, 8.575, 14.689], [0.252, 3.884, 23.285], [6.599, 9.071, 17.779], [2.841, 5.636, 22.18], [1.397, 5.636, 23.704], [9.509, 0.388, 21.695], [0.238, 5.504, 19.626], [4.255, 7.381, 21.696], [6.65, 2.13, 23.706], [2.461, 9.097, 18.102], [0.824, 7.788, 18.591], [9.084, 9.176, 20.098], [9.492, 0.462, 19.396], [9.241, 0.261, 17.327], [9.869, 3.669, 14.853], [2.528, 3.87, 18.116], [2.988, 2.28, 20.02], [0.252, 7.383, 23.277], [5.735, 7.954, 19.187], [1.724, 7.384, 21.885], [4.208, 9.132, 23.652], [8.091, 9.133, 22.172], [8.354, 4.245, 16.021], [3.281, 7.181, 18.08], [6.975, 7.383, 21.885], [1.399, 9.131, 23.702], [9.614, 7.345, 19.588], [9.456, 9.134, 23.647], [4.206, 5.636, 23.657], [10.111, 4.224, 17.344], [1.923, 2.033, 18.584], [9.897, 0.156, 14.849], [7.207, 2.487, 12.731], [2.704, 9.015, 13.347], [7.025, 1.851, 18.195], [4.538, 2.509, 16.128], [0.805, 3.845, 15.851], [6.264, 0.499, 16.823], [4.585, 1.845, 12.662], [4.616, 9.158, 16.713], [4.7, 4.356, 15.851], [0.948, 0.098, 18.565], [1.748, 1.041, 13.126], [8.122, 7.569, 18.286], [6.849, 9.01, 12.417], [4.167, 7.263, 19.796], [5.42, 5.567, 19.979], [7.866, 2.255, 16.331], [4.01, 0.162, 14.717], [0.268, 2.362, 19.344], [4.427, 0.682, 16.402], [3.42, 0.404, 12.721], [1.773, 9.248, 16.228], [7.71, 4.243, 18.024]]}, "run_times": ["melt and quench of 2 cells with the learned potential PET-MAD, 64 runs (168 atoms): 2,744 to 5,994 s each on 4 vCPUs (AMD EPYC, Intel Xeon).", "r²SCAN relaxation, 128 runs (168 atoms): 97 to 1,153 s each on 16 vCPUs (AMD EPYC, Intel Xeon).", "HSE06 single point, 4 runs (168 atoms): 422 to 689 s each on 16 vCPUs (AMD EPYC, Intel Xeon)."]}